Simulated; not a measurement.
{"formula": "TiCo2Cu", "space_group": "P4/mmm", "property": "magnetic moments under pressure", "method": {"name": "r²SCAN, from cells of slightly less and more volume with the shape and atoms relaxed, at 0 K", "program": "dft", "known_error": "In our tests of r²SCAN on three strongly magnetic metals, the net moment's fall with pressure was within 12% of the measured one in two of them, but three times too small in YFe₂, and in 29 crystals whose d ln m/d ln V was 1 or more, another meta-GGA found no magnetic order in half, and typically differed by a factor of two in the rest."}, "notes": ["The remaining notes are on the crystal's structure and ground state.", "r²SCAN puts the magnetic metals Cr, Fe and Co too low in energy beside many of their compounds, so one that has been made can seem unstable, most of all where that element is among its competing phases.", "r²SCAN can give a metal moments that are too large, or that the real one lacks, and can choose the wrong order."], "caution": "The crystal's structure or ground state is in some doubt; see the notes after the results.", "structure": {"cell": {"a": 3.708, "c": 3.388}, "sites": [["Ti", "1a", 0, 0, 0], ["Co", "2e", 0, 0.5, 0.5], ["Cu", "1c", 0.5, 0.5, 0]], "relaxed_in": "r²SCAN", "starting_structure": "a calculated one from the Alexandria database"}, "values": {"log_moment_slope_with_log_volume": 2.64, "hydrostatic_bulk_modulus_GPa": 187}, "ground_state": {"method": "r²SCAN", "program": "dft", "energy_above_hull_meV_per_atom": 85, "magnetic_order": "ferrimagnetic"}, "notes_on_the_results": {"notes": ["With 2% less and more volume (steps of 0.02 in ln V), and the shape and atoms relaxed, in the same magnetic order, the pressure changes by +3.93 and −3.55 GPa, which is a bulk modulus of 187 GPa. Each 1% of volume changes a by 0.31% and c by 0.37%.", "The integral of the spin density's size, which is 0.72 μB per atom, changes by −5.14% when squeezed and by +5.41% when stretched, so d ln m/d ln V is 2.64. The net moment changes by −0.009 and +0.008 μB per formula unit.", "The remaining notes are on the crystal's structure and ground state.", "Learned potentials relaxed some other structures of this formula and put them higher, and DFT didn't calculate them, so one may still be lower."]}, "run_times": {"this_property": ["r²SCAN relaxation in a fixed cell, 5 runs (4 atoms, 4,394 k-points, spin-polarised, 1 step): 11 to 14 s each on 16 vCPUs (AMD EPYC), summing to 59 s."]}}